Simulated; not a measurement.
{"series": "on α-cristobalite SiO₂(101) with 4.9 single silanols per nm²: first SiHL₃ binds at O–H and loses L as HL; and in this step N₂H₄ replaces the grafted group's L with NHNH₂, releasing HL", "what_changes": "the ligand L", "about": "These values are gathered from the members' own records, and the series may have further members that aren't given here. A pair of members is compared in the methods that have both. The methods disagree on it if two put it in opposite orders, each by more than any stated margin, and it's otherwise too close to tell if one is within that margin. Signs are counted likewise. A percentage is null where the mean size is within the margin. Agreement between methods doesn't show that they're right.", "quantities": [{"quantity": "the adsorption energy, in eV", "methods_and_checks": [{"for": ["Cl"], "about": "Plane-wave PAW DFT on slabs in VASP 6.6.1, with no zero-point terms. A learned potential proposed the structures, r²SCAN+rVV10 converged them, and any other method is a single point on those. This sort of step missed our check against measurements. Against 4 measured apparent activation energies, of silanes with silica's OH and of water with Al–CH₃, with zero-point terms added, r²SCAN+rVV10 was off by 0.27 eV on average (31% of their mean size), and too low in 2. On the same structures the error was 0.26 eV (30%) in HSE06-D3(BJ), 0.28 eV (33%) in rev-vdW-DF2, 0.48 eV (56%) in RPBE. Of 5 differences over 0.3 eV between those cases, r²SCAN+rVV10 had the right sign in 3, and was off by 0.45 eV (55%) on average. One reference was measured in supercritical CO₂, and one is our slope through two measured rates. No barrier of a metal precursor, or on a nitride, was checked. As a rough test of energies, one molecule's ligand exchanges in r²SCAN+rVV10 released this share of a whole cycle's measured heat, which includes the film's condensation: 72% for Al₂O₃. These checks, and any counts of repeated searches, are from calculations in our DFT code, another code. On our DFT code's structures for 81 cases, VASP's barriers and energies differed from that code's by a mean 0.016 eV in r²SCAN+rVV10 (1.4% of their mean size), by 0.009 eV or less in HSE06-D3(BJ) and RPBE (under 1%), and by 0.031 eV in rev-vdW-DF2 (3%). In the 38 quickest of 64 cases that were repeated whole, r²SCAN+rVV10's values differed by a median 0.013 eV (1%). But three of those searches ended with another path or site, and had values up to fourfold, or 1.5 eV, apart. RPBE has no dispersion term, so can put a state that dispersion binds, as it does a large adsorbed molecule, far too high. The methods' agreement is therefore also counted without it. A value “on a cluster” is a hybrid's on the slab, corrected to the named method on a cluster that is cut from it, and so isn't independent of that hybrid's."}, {"for": ["NMe₂"], "about": "Plane-wave PAW DFT on slabs in VASP 6.6.1, with no zero-point terms. A learned potential proposed the structures, r²SCAN+rVV10 converged them, and any other method is a single point on those. This sort of step missed our check against measurements. Against 4 measured apparent activation energies, of silanes with silica's OH and of water with Al–CH₃, with zero-point terms added, r²SCAN+rVV10 was off by 0.27 eV on average (31% of their mean size), and too low in 2. On the same structures the error was 0.26 eV (30%) in HSE06-D3(BJ), 0.28 eV (33%) in rev-vdW-DF2, 0.48 eV (56%) in RPBE. Of 5 differences over 0.3 eV between those cases, r²SCAN+rVV10 had the right sign in 3, and was off by 0.45 eV (55%) on average. One reference was measured in supercritical CO₂, and one is our slope through two measured rates. No barrier of a metal precursor, or on a nitride, was checked. As a rough test of energies, one molecule's ligand exchanges in r²SCAN+rVV10 released this share of a whole cycle's measured heat, which includes the film's condensation: 72% for Al₂O₃. These checks, and any counts of repeated searches, are from calculations in our DFT code, another code. On our DFT code's structures for 81 cases, VASP's barriers and energies differed from that code's by a mean 0.016 eV in r²SCAN+rVV10 (1.4% of their mean size), by 0.009 eV or less in HSE06-D3(BJ) and RPBE (under 1%), and by 0.031 eV in rev-vdW-DF2 (3%). In the 38 quickest of 64 cases that were repeated whole, r²SCAN+rVV10's values differed by a median 0.013 eV (1%). But three of those searches ended with another path or site, and had values up to fourfold, or 1.5 eV, apart. RPBE has no dispersion term, so can put a state that dispersion binds, as it does a large adsorbed molecule, far too high. The methods' agreement is therefore also counted without it."}], "members": [{"member": "Cl", "note": "Its own record lists a doubt.", "r²SCAN+rVV10": -1.01, "CCSD(T) on a cluster": -0.88, "HSE06-D3(BJ)": -0.94, "rev-vdW-DF2": -0.9, "RPBE": -0.14, "ωB97M-V on a cluster": -0.92}, {"member": "NMe₂", "note": "Its own record lists a doubt. Its path starts with one bond already parted, for which no saddle was located.", "r²SCAN+rVV10": -0.97, "HSE06-D3(BJ)": -0.95, "rev-vdW-DF2": -0.91, "RPBE": -0.37}], "agreement": {"margin": 0.03, "all methods but CCSD(T) on a cluster and RPBE and ωB97M-V on a cluster": {"on_each_member's_sign": {"agree": 2, "disagree": 0}, "on_each_pair's_order": {"agree": 0, "disagree": 0, "too_close_to_tell": 1}}, "all methods": {"on_each_member's_sign": {"agree": 2, "disagree": 0}, "on_each_pair's_order": {"agree": 0, "disagree": 1}}, "HSE06-D3(BJ) against r²SCAN+rVV10": {"on_each_member's_sign": {"agree": 2, "disagree": 0}, "on_each_pair's_order": {"agree": 0, "disagree": 0, "too_close_to_tell": 1}, "mean_difference": 0.045, "mean_absolute_difference_as_percent_of_the_mean_size": 4.5, "mean_absolute_difference_in_changes_between_members_as_percent_of_their_mean_size": 125.0}, "rev-vdW-DF2 against r²SCAN+rVV10": {"on_each_member's_sign": {"agree": 2, "disagree": 0}, "on_each_pair's_order": {"agree": 0, "disagree": 0, "too_close_to_tell": 1}, "mean_difference": 0.085, "mean_absolute_difference_as_percent_of_the_mean_size": 8.6, "mean_absolute_difference_in_changes_between_members_as_percent_of_their_mean_size": 125.0}, "RPBE against r²SCAN+rVV10": {"on_each_member's_sign": {"agree": 2, "disagree": 0}, "on_each_pair's_order": {"agree": 0, "disagree": 1}, "mean_difference": 0.735, "mean_absolute_difference_as_percent_of_the_mean_size": 74.2, "mean_absolute_difference_in_changes_between_members_as_percent_of_their_mean_size": 675.0}}}, {"quantity": "the reaction energy, in eV", "methods_and_checks": [{"for": ["Cl"], "about": "Plane-wave PAW DFT on slabs in VASP 6.6.1, with no zero-point terms. A learned potential proposed the structures, r²SCAN+rVV10 converged them, and any other method is a single point on those. This sort of step missed our check against measurements. Against 4 measured apparent activation energies, of silanes with silica's OH and of water with Al–CH₃, with zero-point terms added, r²SCAN+rVV10 was off by 0.27 eV on average (31% of their mean size), and too low in 2. On the same structures the error was 0.26 eV (30%) in HSE06-D3(BJ), 0.28 eV (33%) in rev-vdW-DF2, 0.48 eV (56%) in RPBE. Of 5 differences over 0.3 eV between those cases, r²SCAN+rVV10 had the right sign in 3, and was off by 0.45 eV (55%) on average. One reference was measured in supercritical CO₂, and one is our slope through two measured rates. No barrier of a metal precursor, or on a nitride, was checked. As a rough test of energies, one molecule's ligand exchanges in r²SCAN+rVV10 released this share of a whole cycle's measured heat, which includes the film's condensation: 72% for Al₂O₃. These checks, and any counts of repeated searches, are from calculations in our DFT code, another code. On our DFT code's structures for 81 cases, VASP's barriers and energies differed from that code's by a mean 0.016 eV in r²SCAN+rVV10 (1.4% of their mean size), by 0.009 eV or less in HSE06-D3(BJ) and RPBE (under 1%), and by 0.031 eV in rev-vdW-DF2 (3%). In the 38 quickest of 64 cases that were repeated whole, r²SCAN+rVV10's values differed by a median 0.013 eV (1%). But three of those searches ended with another path or site, and had values up to fourfold, or 1.5 eV, apart. RPBE has no dispersion term, so can put a state that dispersion binds, as it does a large adsorbed molecule, far too high. The methods' agreement is therefore also counted without it. A value “on a cluster” is a hybrid's on the slab, corrected to the named method on a cluster that is cut from it, and so isn't independent of that hybrid's."}, {"for": ["NMe₂"], "about": "Plane-wave PAW DFT on slabs in VASP 6.6.1, with no zero-point terms. A learned potential proposed the structures, r²SCAN+rVV10 converged them, and any other method is a single point on those. This sort of step missed our check against measurements. Against 4 measured apparent activation energies, of silanes with silica's OH and of water with Al–CH₃, with zero-point terms added, r²SCAN+rVV10 was off by 0.27 eV on average (31% of their mean size), and too low in 2. On the same structures the error was 0.26 eV (30%) in HSE06-D3(BJ), 0.28 eV (33%) in rev-vdW-DF2, 0.48 eV (56%) in RPBE. Of 5 differences over 0.3 eV between those cases, r²SCAN+rVV10 had the right sign in 3, and was off by 0.45 eV (55%) on average. One reference was measured in supercritical CO₂, and one is our slope through two measured rates. No barrier of a metal precursor, or on a nitride, was checked. As a rough test of energies, one molecule's ligand exchanges in r²SCAN+rVV10 released this share of a whole cycle's measured heat, which includes the film's condensation: 72% for Al₂O₃. These checks, and any counts of repeated searches, are from calculations in our DFT code, another code. On our DFT code's structures for 81 cases, VASP's barriers and energies differed from that code's by a mean 0.016 eV in r²SCAN+rVV10 (1.4% of their mean size), by 0.009 eV or less in HSE06-D3(BJ) and RPBE (under 1%), and by 0.031 eV in rev-vdW-DF2 (3%). In the 38 quickest of 64 cases that were repeated whole, r²SCAN+rVV10's values differed by a median 0.013 eV (1%). But three of those searches ended with another path or site, and had values up to fourfold, or 1.5 eV, apart. RPBE has no dispersion term, so can put a state that dispersion binds, as it does a large adsorbed molecule, far too high. The methods' agreement is therefore also counted without it."}], "members": [{"member": "Cl", "note": "Its own record lists a doubt.", "r²SCAN+rVV10": -0.11, "HSE06-D3(BJ)": -0.07, "rev-vdW-DF2": -0.12, "RPBE": 0.14}, {"member": "NMe₂", "note": "Its own record lists a doubt.", "r²SCAN+rVV10": -0.16, "HSE06-D3(BJ)": -0.15, "rev-vdW-DF2": -0.12, "RPBE": -0.29}], "agreement": {"margin": 0.03, "all methods but RPBE": {"on_each_member's_sign": {"agree": 2, "disagree": 0}, "on_each_pair's_order": {"agree": 0, "disagree": 0, "too_close_to_tell": 1}}, "all methods": {"on_each_member's_sign": {"agree": 1, "disagree": 1}, "on_each_pair's_order": {"agree": 0, "disagree": 0, "too_close_to_tell": 1}}, "HSE06-D3(BJ) against r²SCAN+rVV10": {"on_each_member's_sign": {"agree": 2, "disagree": 0}, "on_each_pair's_order": {"agree": 1, "disagree": 0}, "mean_difference": 0.025, "mean_absolute_difference_as_percent_of_the_mean_size": 18.5, "mean_absolute_difference_in_changes_between_members_as_percent_of_their_mean_size": 60.0}, "rev-vdW-DF2 against r²SCAN+rVV10": {"on_each_member's_sign": {"agree": 2, "disagree": 0}, "on_each_pair's_order": {"agree": 0, "disagree": 0, "too_close_to_tell": 1}, "mean_difference": 0.015, "mean_absolute_difference_as_percent_of_the_mean_size": 18.5, "mean_absolute_difference_in_changes_between_members_as_percent_of_their_mean_size": 100.0}, "RPBE against r²SCAN+rVV10": {"on_each_member's_sign": {"agree": 1, "disagree": 1}, "on_each_pair's_order": {"agree": 1, "disagree": 0}, "mean_difference": 0.06, "mean_absolute_difference_as_percent_of_the_mean_size": 140.7, "mean_absolute_difference_in_changes_between_members_as_percent_of_their_mean_size": 760.0}}}]}